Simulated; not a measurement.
{"formula": "CaLa4Zn", "space_group": "P4/mmm", "property": "plasma frequency and Fermi velocity", "method": {"name": "r²SCAN", "program": "The DFT code and BoltzTraP2 26.3.1", "known_error": "In our tests on 28 metals, its plasma frequencies missed the measured ones by 13% in the median and were mostly too high, most of all in the magnets Fe and FeSn, at 1.7 and 2.6 times the measured."}, "notes": ["BoltzTraP2 interpolated the bands from 990 irreducible k-points. The sums over the Fermi surface are at 300 K, without spin–orbit coupling, averaged over magnetic domains. The plasma frequency is Drude's, unscreened. All electrons are taken to have one mean free path λ, which isn't calculated. Correlations that make electrons heavier are left out.", "These are the figures of the magnetic order that is given, and can change much with that order.", "The remaining notes are on the crystal's structure and ground state.", "r²SCAN can give a metal moments that are too large, or that the real one lacks, and can choose the wrong order."], "caution": "The crystal's structure or ground state is in some doubt; see the notes after the results.", "structure": {"cell": {"a": 3.807, "c": 14.657}, "sites": [["Ca", "1a", 0, 0, 0], ["La", "2g", 0, 0, 0.3759], ["La", "2h", 0.5, 0.5, 0.1982], ["Zn", "1d", 0.5, 0.5, 0.5]], "relaxed_in": "r²SCAN", "starting_structure": "a calculated one from the Alexandria database"}, "values": {"plasma_frequency_eV": 2.39, "rms_fermi_velocity_1e5_m_per_s": 2.69, "resistivity_times_mean_free_path_1e-16_ohm_m2": 24.8, "lowest_plasma_frequency_eV": 1.84, "highest_plasma_frequency_eV": 2.62, "resistivity_times_mean_free_path_along_best_axis_1e-16_ohm_m2": 21.4, "resistivity_times_mean_free_path_along_worst_axis_1e-16_ohm_m2": 36.7}, "ground_state": {"method": "r²SCAN", "program": "dft", "energy_above_hull_meV_per_atom": 29, "magnetic_order": "antiferromagnetic"}, "notes_on_the_results": {"notes": ["The plasma frequency is 2.62 eV in the ab plane and 1.84 along c, with a root mean square of 2.39. On their own k-mesh, these sums have 1.07 states per eV and atom at the Fermi level.", "The resistivity times λ is 21.4 × 10⁻¹⁶ Ω m² in the ab plane and 36.7 along c, with a harmonic mean of 24.8.", "The remaining notes are on the crystal's structure and ground state.", "In its magnetic order, a distortion strains the crystal by up to 0.4%, which is averaged out in the structure that is given."]}, "run_times": {"this_property": ["r²SCAN single point with band energies, 8 runs (12 atoms, 256 k-points, spin-polarised): from 61 s (bands at 55 k-points) to 3.5 min (bands at 320 k-points) on 16 vCPUs (AMD EPYC), summing to 19 min.", "BoltzTraP2, band interpolation and Boltzmann transport, 4 runs (12 atoms): from 3 s (22 bands, 55 irreducible k-points) to 10 s (24 bands, 990 irreducible k-points) on 4 vCPUs (AMD EPYC), summing to 20 s.", "Together these used 5.0 vCPU-hours."]}}